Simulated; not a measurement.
{"reaction": "P(vinyl)Cl2 → PCl2 + vinyl", "what": "Loss of vinyl from dichloro(vinyl)phosphine as a radical, in the gas", "ligands": {"vinyl": "vinyl"}, "about": "Each species is calculated as one uncharged molecule in vacuum, in its lowest form found, whatever its form in a real solid, liquid or vapour. Molecules are chosen to fill series, and some have never been made.", "series": ["Loss of vinyl from M(vinyl)Cl2 as a radical, in the gas", "Loss of X from PCl2X as a radical, in the gas", "Loss of vinyl from P(vinyl)Z2 as a radical, in the gas"], "method": {"program": "Our DFT code, in Gaussian basis sets, with all electrons and scalar relativity (X2C).", "structures": "Shapes, conformers and spins were searched with the learned potential OrbMol-v2. The lowest few of each spin were then relaxed in PBE0-D3(BJ), which also gave the harmonic vibrations. That used x2c-TZVPPall on C and H, and the energies' basis on other atoms.", "energies": "Single points on those structures, each with a search for lower electronic states, in x2c-TZVPPall (quadruple zeta from K on) with added diffuse functions, and with no counterpoise correction. Open shells are unrestricted, and so is a singlet where that lowers it. Each species has the spin that is lowest in ωB97M-V, which is the main method. ωB97M(2) is a double hybrid.", "CCSD(T)": "On restricted Hartree–Fock orbitals, in x2c-TZVPPall, plus MP2's change on going to x2c-QZVPPall with added diffuse functions. Hf to Hg instead have cc-pwCVTZ-PP and cc-pwCVQZ-PP, with core potentials. The valence is correlated, with any shells just under it, and the rest is frozen. It isn't extrapolated to a complete basis.", "ωB97M-V in PySCF": "A repeat in a second code, PySCF, on the same structures, in def2-TZVPPD, which has core potentials beyond Kr and otherwise no relativity.", "thermal_terms": "An ideal gas at 1 bar, of rigid rotors with PBE0-D3(BJ)'s unscaled harmonic vibrations. The entropy of modes under about 100 cm⁻¹ is damped by Grimme's formula. Only one conformer counts, so entropies and free energies of floppy molecules are rough. All the methods share these terms, and the spin–orbit shift.", "charges_and_bond_orders": "Intrinsic charges and spin populations come from our DFT code's own form of intrinsic atomic orbitals, and bond orders are Wiberg–Mayer indices in similar orbitals.", "spin_orbit_coupling": "Only degenerate radicals' first-order lowering is counted, from their PBE0 orbitals, or for a free atom from our DFT code's built-in PBE atom."}, "check_against_measurements": "This reaction counts as unchecked, as the check had too few cases like it. On 36 measured main-group bond enthalpies (nearly all to H, halogens or alkyls, and none of them to Ga or In), ωB97M-V is off by a mean of 10 kJ/mol (3.1%), and passes the marks that were set beforehand.", "check_of_the_search": "Of 139 random reactions that were searched again, with 2.5 times the effort and other random starts, 0 of 263 species and 2 of 32 saddles came out over 4 kJ/mol lower. The largest fall in a barrier was 41 kJ/mol (13%). The reaction enthalpies moved by a mean of 0.1 kJ/mol (0.04%). That leaves out 1 whose repeat hadn't ended.", "products_less_reactants": {"enthalpy_at_298_K_kJ_per_mol": {"ωB97M-V": 331.7, "PBE0-D3(BJ)": 318.9, "r²SCAN-D4": 300.6, "ωB97M(2)": 335.9, "CCSD(T)": 326.8, "ωB97M-V in PySCF": 332.4}, "agreement": "The 6 values agree on its sign. They span 35 kJ/mol, or 11% of ωB97M-V's.", "its_parts_kJ_per_mol": {"ωB97M-V electronic energy": 346.0, "spin–orbit shift": 0.0, "PBE0-D3(BJ) zero-point energy": -18.0, "heating to 298 K": 3.6}, "PBE0-D3(BJ)_entropy_at_298_K_J_per_mol_K": 178, "ωB97M-V_Gibbs_energy_at_1_bar_kJ_per_mol": {"298 K": 278, "500 K": 242, "700 K": 206}, "D3(BJ)_dispersion's_part_of_PBE0's_value_kJ_per_mol": 10.0}, "the_broken_bond_in_PBE0-D3(BJ)": {"ligand": "vinyl", "distances_Å": {"P–C": 1.803}, "bond_order": 0.98, "relaxed_force_constant_N_per_m": 318, "ligand's_intrinsic_charge_e": -0.15, "ligand's_Bader_charge_e": -0.51, "electronic_energy_to_part_the_unrelaxed_fragments_kJ_per_mol": 346, "their_relaxation_afterwards_kJ_per_mol": {"the rest": -2, "the ligand": -12}}, "ceilings_on_the_rate": {"method": "A rough ceiling, as no path was searched: the equilibrium constant, times the rate at which the two products would rejoin if every collision of hard spheres 5 Å across did so, and at most kT/h. A barrier to rejoining, a change of spin or the need to line up makes the real rate lower, perhaps by powers of ten. It's the forward rate alone, in the high-pressure limit, so a small molecule at a reactor's pressure can be far slower, and a surface far faster. The rates aren't checked against measurements, and an error of 10 kJ/mol changes one 8-fold at 300 °C. The methods share their entropies, whose error can be tenfold too, and isn't in the spread.", "200 °C": {"log10_of_the_rate_per_s": {"ωB97M-V": -17.3, "PBE0-D3(BJ)": -15.9, "r²SCAN-D4": -13.9, "ωB97M(2)": -17.8, "CCSD(T)": -16.8}, "spread_across_methods_in_powers_of_ten": 3.9, "in_ωB97M-V": {"set_by": "the products' parting", "ΔH_kJ_per_mol": 331, "log10_of_the_prefactor_of_exp(−ΔH/RT)_per_s": 19.2}}, "300 °C": {"log10_of_the_rate_per_s": {"ωB97M-V": -11.0, "PBE0-D3(BJ)": -9.8, "r²SCAN-D4": -8.1, "ωB97M(2)": -11.3, "CCSD(T)": -10.5}, "spread_across_methods_in_powers_of_ten": 3.2, "in_ωB97M-V": {"set_by": "the products' parting", "ΔH_kJ_per_mol": 330, "log10_of_the_prefactor_of_exp(−ΔH/RT)_per_s": 19.1}}, "400 °C": {"log10_of_the_rate_per_s": {"ωB97M-V": -6.5, "PBE0-D3(BJ)": -5.5, "r²SCAN-D4": -4.1, "ωB97M(2)": -6.8, "CCSD(T)": -6.1}, "spread_across_methods_in_powers_of_ten": 2.7, "in_ωB97M-V": {"set_by": "the products' parting", "ΔH_kJ_per_mol": 329, "log10_of_the_prefactor_of_exp(−ΔH/RT)_per_s": 19.1}}}, "species": [{"species": "P(vinyl)Cl2", "name": "dichloro(vinyl)phosphine", "formula": "C2H3Cl2P", "spin": "singlet", "starts_relaxed": {"by the learned potential": 32, "by DFT, until clearly higher": 4}, "in_PBE0-D3(BJ)": {"bonds_to_the_centre": [{"ligand": "vinyl", "count": 1, "distances_Å": {"P–C": 1.803}, "bond_order": 0.98, "relaxed_force_constant_N_per_m": 318, "ligand's_intrinsic_charge_e": -0.15}, {"ligand": "Cl", "count": 2, "distances_Å": {"P–Cl": 2.063}, "bond_order": 0.9, "relaxed_force_constant_N_per_m": 239, "ligand's_intrinsic_charge_e": -0.27}], "angles_degrees": {"C–P–Cl": [99], "Cl–P–Cl": [100]}, "centre's_charge_e": {"intrinsic": 0.68, "Bader": 1.66}, "dipole_moment_D": 2.48, "highest_filled_level_eV": -7.63, "orbital_gap_eV": 6.07, "zero_point_energy_kJ_per_mol": 121.7, "entropy_at_298_K_J_per_mol_K": 342, "strongest_harmonic_infrared_bands_[cm⁻¹,km/mol]": [[489, 86], [517, 61], [609, 65], [731, 37], [1006, 35]], "atoms_Å": "P 0.000 0.000 0.000; C -0.410 -1.607 -2.127; C -0.987 -0.719 -1.327; H 0.627 -1.898 -1.995; H -0.950 -2.075 -2.943; H -2.022 -0.416 -1.444; Cl -0.388 1.991 -0.375; Cl -1.296 -0.347 1.567"}}, {"species": "PCl2", "name": "phosphorus dichloride", "formula": "Cl2P", "spin": "doublet", "⟨S²⟩_in_ωB97M-V": 0.753, "starts_relaxed": {"by the learned potential": 8, "by DFT, until clearly higher": 3}, "in_PBE0-D3(BJ)": {"bonds_to_the_centre": [{"ligand": "Cl", "count": 2, "distances_Å": {"P–Cl": 2.034}, "bond_order": 1.05, "relaxed_force_constant_N_per_m": 269, "ligand's_intrinsic_charge_e": -0.21}], "angles_degrees": {"Cl–P–Cl": [102]}, "centre's_charge_e": {"intrinsic": 0.42, "Bader": 1.13}, "centre's_intrinsic_spin_population": 0.84, "dipole_moment_D": 0.57, "highest_filled_level_eV": -6.64, "orbital_gap_eV": 3.46, "zero_point_energy_kJ_per_mol": 7.6, "entropy_at_298_K_J_per_mol_K": 287, "strongest_harmonic_infrared_bands_[cm⁻¹,km/mol]": [[207, 1], [524, 145], [534, 38]], "atoms_Å": "P 0.000 0.000 0.000; Cl -0.631 -0.293 1.912; Cl 1.690 -1.129 -0.078"}}, {"species": "vinyl", "name": "vinyl radical", "formula": "C2H3", "smiles": "[CH]=C", "spin": "doublet", "⟨S²⟩_in_ωB97M-V": 0.762}], "run_times": ["search over shapes, conformers and spins, with the learned potential OrbMol-v2, 3 runs (3 to 8 atoms): 11 to 48 s each on 4 vCPUs (AMD EPYC).", "PBE0-D3(BJ) relaxations and vibrations, in our DFT code, 3 runs (3 to 8 atoms): 19 to 151 s each on 4 vCPUs (AMD EPYC).", "single points in four functionals, with PBE0's charges and bond orders, in our DFT code, 3 runs (3 to 8 atoms): 11 to 65 s each on 4 vCPUs (AMD EPYC).", "CCSD(T) in a triple-zeta basis, and MP2 in a quadruple-zeta one, in our DFT code (8 atoms): 32 s on 8 vCPUs (AMD EPYC).", "CCSD(T) in a triple-zeta basis, and MP2 in a quadruple-zeta one, in our DFT code, 2 runs (3 to 5 atoms): 8 to 9 s each on 4 vCPUs (AMD EPYC).", "PBE0-D3(BJ) single points of the two unrelaxed fragments, in our DFT code (3 atoms): 6 s on 4 vCPUs (AMD EPYC)."]}